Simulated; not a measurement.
{"formula": "Zn4SeS3", "space_group": "P-43m", "property": "a dopant's or impurity's charge states, levels and formation energy", "of": {"defect": "Nb on Zn's site"}, "series": ["Guests on Zn's site in Zn4SeS3 (P-43m)", "Nb on Zn's site in different crystals"], "results": {"r²SCAN": {"method": {"name": "r²SCAN supercell at one k-point, searched from several starting structures in PBEsol, corrected for its size, and set against HSE06's band edges, with the energies of the states that are stable or nearly so from a larger supercell of 96 atoms", "program": "VASP 6.6.1 for the supercells and the alignment of the band edges, and our DFT code for the host's permittivities, gap in HSE06 and competing phases, with our own scripts for the search, the relaxations and the size correction", "known_error": "As it's run here, against 33 measured levels of 4d and 5d metals on a site (21 in Si or Ge), this method was 0.18 eV off on average, or 14% of the gap (35% at worst), and mostly too high, where guessing mid-gap is 26% off. Any that it didn't find in the gap (5) count as at its edge. That passed our mark. The tests of the method as it's run here weren't blind: the calculation, and our rules for which values count, were refined after results on those cases had been seen, though nothing was fitted to them. Formation energies were checked only for 8 interstitial 3d metals in Si, and were 0.43 eV (16%) from measured ones on average, and mostly too low.", "formation_energies": "They are VASP's, all shifted by under 0.01 eV, which is our DFT code's difference from it on single points at a charge of +1, each with its own elements. That is because VASP's PAW files here are lighter."}, "values": {"host_band_gap_in_HSE06_eV": 3.03, "stable_charges": [3, 2, 1, 0], "transition_levels": [{"charges": "+3/+2", "above_valence_band_eV": 0.31, "below_conduction_band_eV": 2.72}, {"charges": "+2/+1", "above_valence_band_eV": 0.76, "below_conduction_band_eV": 2.28}, {"charges": "+1/0", "above_valence_band_eV": 2.53, "below_conduction_band_eV": 0.5}], "formation_energy_with_fermi_level_at_valence_band_top_eV": {"+3": -0.72, "+2": -0.41, "+1": 0.34, "0": 2.87, "-1": 5.91, "-2": 9.2}, "formation_energy_with_fermi_level_in_mid_gap_eV": 1.86, "growth_for_these_energies": {"favours_the_defect": "most", "chemical_potentials_from_elements_at_0_K_eV": {"Nb": -0.54, "Zn": -0.09}, "in_equilibrium_with": ["the phases into which the crystal would decompose, in its place", "solid NbZn₃ from the Materials Project", "solid ZnS from the Materials Project", "solid Nb₂S₃ from our own calculations"]}, "unpaired_electrons": {"+3": 0, "+2": 1, "+1": 2, "0": 3}}, "bader_charges": {"method": "Bader's partition of r²SCAN's density in our DFT code, on VASP's structures and spins, in units of e. They are usually much smaller than formal charges.", "by_the_cell's_charge": {"+3": {"guest": 1.96, "atom_that_it_replaces": 0.93, "nearest_neighbours": [{"element": "Se", "count": 1, "mean_charge": -0.74, "in_the_perfect_crystal": -0.84}, {"element": "S", "count": 3, "mean_charge": -0.9, "in_the_perfect_crystal": -0.97}]}, "+2": {"guest": 1.8, "atom_that_it_replaces": 0.93, "nearest_neighbours": [{"element": "Se", "count": 1, "mean_charge": -0.81, "in_the_perfect_crystal": -0.84}, {"element": "S", "count": 3, "mean_charge": -0.96, "in_the_perfect_crystal": -0.97}]}, "+1": {"guest": 1.58, "atom_that_it_replaces": 0.93, "nearest_neighbours": [{"element": "Se", "count": 1, "mean_charge": -0.86, "in_the_perfect_crystal": -0.84}, {"element": "S", "count": 3, "mean_charge": -1.0, "in_the_perfect_crystal": -0.97}]}, "0": {"guest": 1.3, "atom_that_it_replaces": 0.93, "nearest_neighbours": [{"element": "Se", "count": 1, "mean_charge": -0.89, "in_the_perfect_crystal": -0.84}, {"element": "S", "count": 3, "mean_charge": -1.04, "in_the_perfect_crystal": -0.97}]}}}, "second_code": {"method": "Our DFT code repeated the stable states in r²SCAN as single points on VASP's structures and spins, with its own PAW files and its own energies of the elements. It then searched each for a lower electronic state, with the spin free and the atoms held. The structures, the band edges, any change in a larger supercell and any hydrogen-like estimate are taken from the first calculation, so those aren't checked.", "levels_above_valence_band": {"(+3/+2)": {"VASP_eV": 0.31, "dft_eV": 0.32, "difference_as_percent_of_the_gap": 0.3}, "(+2/+1)": {"VASP_eV": 0.76, "dft_eV": 0.77, "difference_as_percent_of_the_gap": 0.3}, "(+1/0)": {"VASP_eV": 2.53, "dft_eV": 2.54, "difference_as_percent_of_the_gap": 0.2}}, "formation_energy_from_the_elements_in_mid_gap": {"VASP_eV": 1.41, "dft_eV": 1.41, "difference_as_percent": 0.3}, "search_by_charge": {"+3": "It found no state more than 0.05 eV lower.", "+2": "It found no state more than 0.05 eV lower.", "+1": "It found no state more than 0.05 eV lower.", "0": "It found no state more than 0.05 eV lower."}}, "g0w0": {"method": "Our DFT code ran G₀W₀ from r²SCAN, without spin–orbit coupling, on the host's own cell, with a k-mesh of 3×3×3, and on the defect's closed shells, with the supercell's 48 sites and one k-point. A closed shell's quasiparticle gives the level with the atoms held, and our own code corrects that for the cell's size, taking its charge as a point. VASP's energy of the relaxation that follows is added where an electron leaves, and subtracted where one arrives. A level that takes several electrons at once is the mean of its steps. These levels weren't converged in the cell's size or checked against measurements, and a d or f level can depend strongly on the functional from which G₀W₀ starts.", "host's_gap_eV": 3.4, "levels": {"(+3/+2)": {"r²SCAN's_level_as_percent_of_HSE06's_gap": 10, "G₀W₀'s_level_above_its_valence_band_eV": 0.57, "as_percent_of_its_gap": 17, "steps": [{"from_charge": 3, "to_charge": 2, "G₀W₀'s_level_with_the_atoms_held_eV": 0.76, "r²SCAN's_relaxation_energy_eV": 0.28, "change_in_a_larger_supercell_eV": 0.09}]}}}}, "HSE06": {"method": {"name": "HSE06 supercell at one k-point, with the atoms relaxed from where r²SCAN left them after a search in PBEsol, and corrected for its size, with r²SCAN's changes of energy in a larger supercell of 96 atoms", "program": "Our DFT code, after the semilocal runs in VASP 6.6.1, with our own scripts for the search, the relaxations and the size correction", "known_error": "As it's run here, against 33 measured levels of 4d and 5d metals on a site (21 in Si or Ge), this method was 0.12 eV off on average, or 10% of the gap (32% at worst), and mostly too high, where guessing mid-gap is 26% off. Any that it didn't find in the gap (6) count as at its edge. That passed our mark. The tests of the method as it's run here weren't blind: the calculation, and our rules for which values count, were refined after results on those cases had been seen, though nothing was fitted to them."}, "values": {"host_band_gap_eV": 3.03, "stable_charges": [3, 2, 1, 0], "transition_levels": [{"charges": "+3/+2", "above_valence_band_eV": 0.16, "below_conduction_band_eV": 2.87}, {"charges": "+2/+1", "above_valence_band_eV": 0.68, "below_conduction_band_eV": 2.36}, {"charges": "+1/0", "above_valence_band_eV": 2.51, "below_conduction_band_eV": 0.52}], "capture_of_a_carrier": {"charge_before": 2, "captures": "electron", "zero_phonon_line_eV": 2.36, "relaxation_energy_eV": 0.35, "mean_phonon_energy_meV": 35, "huang_rhys_factor": 10.0, "classical_barrier_to_nonradiative_capture_eV": 2.88, "emission_peak_if_radiative_eV": 2.01, "emission_width_at_300_K_eV": 0.34}}}, "DD-RSH-CAM": {"method": {"name": "DD-RSH-CAM supercell at one k-point, with the atoms relaxed from where r²SCAN left them after a search in PBEsol, and corrected for its size, with r²SCAN's changes of energy in a larger supercell of 96 atoms", "program": "Our DFT code, after the semilocal runs in VASP 6.6.1, with our own scripts for the search, the relaxations and the size correction", "known_error": "As it's run here, against 31 measured levels of 4d and 5d metals on a site (21 in Si or Ge), this method was 0.17 eV off on average, or 13% of the gap (32% at worst), and mostly too high, where guessing mid-gap is 25% off. Any that it didn't find in the gap (6) count as at its edge. That passed our mark. It gave no value for 2 more. The tests of the method as it's run here weren't blind: the calculation, and our rules for which values count, were refined after results on those cases had been seen, though nothing was fitted to them."}, "values": {"host_band_gap_eV": 3.71, "stable_charges": [3, 2, 1, 0, -1], "transition_levels": [{"charges": "+3/+2", "above_valence_band_eV": 0.41, "below_conduction_band_eV": 3.3}, {"charges": "+2/+1", "above_valence_band_eV": 0.93, "below_conduction_band_eV": 2.77}, {"charges": "+1/0", "above_valence_band_eV": 2.91, "below_conduction_band_eV": 0.8}, {"charges": "0/-1", "above_valence_band_eV": 3.61, "below_conduction_band_eV": 0.09}], "capture_of_a_carrier": {"charge_before": 2, "captures": "electron", "zero_phonon_line_eV": 2.77, "relaxation_energy_eV": 0.38, "mean_phonon_energy_meV": 37, "huang_rhys_factor": 10.4, "classical_barrier_to_nonradiative_capture_eV": 3.73, "emission_peak_if_radiative_eV": 2.39, "emission_width_at_300_K_eV": 0.36}}}}, "formation_energy_from_the_elements_in_mid_gap": {"about": "The guest comes from its element at 0 K, and any atom that it replaces returns to its own, so no compound limits their chemical potentials. The Fermi level is in the middle of HSE06's gap, and each method has its own lowest charge there. The elements have r²SCAN's structures and magnetic orders in each method, but for weak moments and moves worth under 0.05 eV, and any change that r²SCAN found in a larger supercell is added in each. Unless it's noted otherwise, the r²SCAN and rev-vdW-DF2 values are VASP's, shifted by our DFT code's difference from it on single points in r²SCAN. The HSE06 value comes from the same code and supercells as its levels, with no dispersion forces. The rev-vdW-DF2 value comes from single points in VASP on r²SCAN's structures and spins, at each charge within 0.5 eV of the lowest in r²SCAN. HSE06's and rev-vdW-DF2's formation energies haven't been checked against measurements. HSE06's value rests on elemental Nb, and a hybrid is poorly suited to a metal with partly filled d bands.", "r²SCAN": {"program": "VASP, shifted towards our DFT code", "charge": 1, "energy_eV": 1.41}, "HSE06": {"program": "our DFT code", "charge": 1, "energy_eV": 1.4, "by_charge_with_fermi_level_at_valence_band_top_eV": {"+3": -0.96, "+2": -0.79, "+1": -0.12, "0": 2.39}}, "rev-vdW-DF2": {"program": "VASP, shifted towards our DFT code", "charge": 1, "energy_eV": 1.89}, "agreement": {"on_the_sign": "they agree", "spread_eV": 0.49, "spread_as_percent_of_the_mean_size": 31}}, "explaining_quantities": {"about": "These are for the first supercell, and the charges that came out stable, except those whose energy is only an estimate. Each functional relaxes from the last one's structure, and stops once it's predicted to gain under 8 meV more (16 in r²SCAN, after its first step), so distances may be a few hundredths of an Å off its own minimum, or still the last one's. One k-point can split bonds that should be equal, by as much as 6% for a soft centre in a narrow gap, and so a splitting of that size doesn't show a real distortion. A guest's move off its site may be false too. Orbitals are Kohn–Sham ones at the supercell's one k-point, which misses the band edges, and count from that functional's own valence-band top with no correction for the cell's charge, so they aren't transition levels. The nearest atoms needn't all be bonded.", "host_band_edges_on_r²SCAN's_structure_with_the_mean_potentials_aligned": {"r²SCAN": {"valence_band_top_eV": 0.0, "conduction_band_bottom_eV": 2.4}, "HSE06": {"valence_band_top_eV": -0.42, "conduction_band_bottom_eV": 2.62}}, "host_static_permittivity_in_r²SCAN_principal_values": [8.8, 8.8, 8.8], "r²SCAN": {"moments_and_shares": "within VASP's atomic spheres", "nearest_atoms_of_the_replaced_atom_Å": {"S": [2.34, 2.34, 2.34], "Se": [2.42]}, "by_charge": {"+3": {"no_atom_moved_in_this_functional": true, "nearest_atoms_Å": {"S": [2.31, 2.32, 2.32], "Se": [2.41]}, "guest_off_its_site_Å": 0.02, "largest_move_of_a_host_atom_Å": 0.18, "the_cell's_moment_μB": 0, "highest_filled_orbital": {"eV": -0.62, "percent_on_the_guest": 0}, "lowest_empty_orbital": {"eV": 0.79, "percent_on_the_guest": 71}}, "+2": {"nearest_atoms_Å": {"S": [2.37, 2.38, 2.38], "Se": [2.49]}, "guest_off_its_site_Å": 0.05, "largest_move_of_a_host_atom_Å": 0.14, "the_cell's_moment_μB": 1, "moment_on_the_guest_μB": 0.74, "highest_filled_orbital": {"eV": 0.41, "percent_on_the_guest": 69}, "lowest_empty_orbital": {"eV": 0.91, "percent_on_the_guest": 74}}, "+1": {"nearest_atoms_Å": {"S": [2.45, 2.45, 2.45], "Se": [2.54]}, "guest_off_its_site_Å": 0.04, "largest_move_of_a_host_atom_Å": 0.12, "the_cell's_moment_μB": 2, "moment_on_the_guest_μB": 1.43, "highest_filled_orbital": {"eV": 0.72, "percent_on_the_guest": 73}, "lowest_empty_orbital": {"eV": 2.36, "percent_on_the_guest": 70}}, "0": {"nearest_atoms_Å": {"S": [2.43, 2.5, 2.51], "Se": [2.59]}, "guest_off_its_site_Å": 0.34, "largest_move_of_a_host_atom_Å": 0.41, "the_cell's_moment_μB": 3, "moment_on_the_guest_μB": 1.87, "highest_filled_orbital": {"eV": 2.08, "percent_on_the_guest": 68}, "lowest_empty_orbital": {"eV": 2.9, "percent_on_the_guest": 65}}}}, "HSE06": {"moments_and_shares": "Hirshfeld's and Voronoi's, in our DFT code", "nearest_atoms_of_the_replaced_atom_Å": {"S": [2.34, 2.34, 2.34], "Se": [2.42]}, "by_charge": {"+3": {"nearest_atoms_Å": {"S": [2.3, 2.3, 2.31], "Se": [2.41]}, "guest_off_its_site_Å": 0.02, "largest_move_of_a_host_atom_Å": 0.18, "the_cell's_moment_μB": 0, "highest_filled_orbital": {"eV": -0.65, "percent_on_the_guest": 0}, "lowest_empty_orbital": {"eV": 1.48, "percent_on_the_guest": 56}}, "+2": {"nearest_atoms_Å": {"S": [2.35, 2.36, 2.36], "Se": [2.47]}, "guest_off_its_site_Å": 0.06, "largest_move_of_a_host_atom_Å": 0.13, "the_cell's_moment_μB": 1, "moment_on_the_guest_μB": 0.8, "highest_filled_orbital": {"eV": 0.28, "percent_on_the_guest": 52}, "lowest_empty_orbital": {"eV": 1.68, "percent_on_the_guest": 60}}, "+1": {"nearest_atoms_Å": {"S": [2.42, 2.42, 2.42], "Se": [2.53]}, "guest_off_its_site_Å": 0.05, "largest_move_of_a_host_atom_Å": 0.1, "the_cell's_moment_μB": 2, "moment_on_the_guest_μB": 1.58, "highest_filled_orbital": {"eV": 0.65, "percent_on_the_guest": 59}, "lowest_empty_orbital": {"eV": 3.11, "percent_on_the_guest": 50}}, "0": {"nearest_atoms_Å": {"S": [2.41, 2.48, 2.49], "Se": [2.58]}, "guest_off_its_site_Å": 0.35, "largest_move_of_a_host_atom_Å": 0.41, "the_cell's_moment_μB": 3, "moment_on_the_guest_μB": 2.2, "highest_filled_orbital": {"eV": 2.17, "percent_on_the_guest": 53}, "lowest_empty_orbital": {"eV": 3.62, "percent_on_the_guest": 45}}}}, "DD-RSH-CAM": {"moments_and_shares": "Hirshfeld's and Voronoi's, in our DFT code", "nearest_atoms_of_the_replaced_atom_Å": {"S": [2.34, 2.34, 2.34], "Se": [2.42]}, "by_charge": {"+3": {"nearest_atoms_Å": {"S": [2.28, 2.29, 2.29], "Se": [2.36]}, "guest_off_its_site_Å": 0.01, "largest_move_of_a_host_atom_Å": 0.18, "the_cell's_moment_μB": 0, "highest_filled_orbital": {"eV": -0.65, "percent_on_the_guest": 0}, "lowest_empty_orbital": {"eV": 2.13, "percent_on_the_guest": 55}}, "+2": {"nearest_atoms_Å": {"S": [2.33, 2.35, 2.35], "Se": [2.45]}, "guest_off_its_site_Å": 0.05, "largest_move_of_a_host_atom_Å": 0.13, "the_cell's_moment_μB": 1, "moment_on_the_guest_μB": 0.8, "highest_filled_orbital": {"eV": 0.21, "percent_on_the_guest": 49}, "lowest_empty_orbital": {"eV": 2.31, "percent_on_the_guest": 59}}, "+1": {"nearest_atoms_Å": {"S": [2.42, 2.42, 2.42], "Se": [2.52]}, "guest_off_its_site_Å": 0.05, "largest_move_of_a_host_atom_Å": 0.09, "the_cell's_moment_μB": 2, "moment_on_the_guest_μB": 1.6, "highest_filled_orbital": {"eV": 0.55, "percent_on_the_guest": 56}, "lowest_empty_orbital": {"eV": 3.78, "percent_on_the_guest": 48}}, "0": {"nearest_atoms_Å": {"S": [2.4, 2.47, 2.47], "Se": [2.56]}, "guest_off_its_site_Å": 0.35, "largest_move_of_a_host_atom_Å": 0.4, "the_cell's_moment_μB": 3, "moment_on_the_guest_μB": 2.21, "highest_filled_orbital": {"eV": 2.28, "percent_on_the_guest": 53}, "lowest_empty_orbital": {"eV": 4.32, "percent_on_the_guest": 42}}, "-1": {"nearest_atoms_Å": {"S": [2.46, 2.49, 2.5], "Se": [2.72], "Zn": [3.04]}, "guest_off_its_site_Å": 0.51, "largest_move_of_a_host_atom_Å": 0.44, "the_cell's_moment_μB": 4, "moment_on_the_guest_μB": 2.61, "highest_filled_orbital": {"eV": 2.47, "percent_on_the_guest": 46}, "lowest_empty_orbital": {"eV": 4.66, "percent_on_the_guest": 42}}}}}, "structure": {"host": {"relaxed_in": "r²SCAN", "relaxed_by": "our DFT code", "cell": {"a": 5.459}, "sites": [["Zn", "4e", 0.2564, 0.2564, 0.2564], ["Se", "1a", 0, 0, 0], ["S", "3c", 0, 0.5, 0.5]], "starting_structure": "an ordered model of a disordered alloy, made by putting other elements into a structure from the Materials Project or the Crystallography Open Database and relaxing it with the learned potential PET-OMat"}, "defect_in_r²SCAN": {"supercell_vectors_Å": [[-5.459, -5.459, 5.459], [-5.459, 5.459, 5.459], [-5.459, 0.0, -10.918]], "the_16_nearest_atoms_from_the_guest_by_charge_Å": {"+3": [["S", -1.4, 1.31, 1.3], ["S", 1.3, -1.4, 1.31], ["S", 1.29, 1.32, -1.4], ["Se", -1.4, -1.38, -1.39], ["Zn", 2.72, 2.74, 0.11], ["Zn", 0.1, 2.73, 2.73], ["Zn", 2.73, 0.1, 2.74], ["Zn", -0.14, 2.72, -2.9], ["Zn", 2.72, -0.11, -2.91], ["Zn", 2.74, -2.9, -0.09], ["Zn", -2.92, 2.73, -0.13], ["Zn", -0.1, -2.91, 2.75], ["Zn", -2.93, -0.11, 2.73], ["Zn", 0.05, -2.88, -2.91], ["Zn", -2.92, -2.88, 0.06], ["Zn", -2.92, 0.1, -2.9]], "+2": [["S", 1.31, -1.48, 1.31], ["S", -1.45, 1.37, 1.3], ["S", 1.3, 1.37, -1.44], ["Se", -1.44, -1.45, -1.42], ["Zn", 2.68, 2.72, 0.03], ["Zn", 0.02, 2.72, 2.69], ["Zn", 2.7, 0.07, 2.71], ["Zn", 2.67, -0.08, -2.91], ["Zn", -2.91, -0.07, 2.68], ["Zn", -0.09, -2.9, 2.7], ["Zn", 2.7, -2.9, -0.09], ["Zn", -0.12, 2.71, -2.9], ["Zn", -2.91, 2.71, -0.11], ["Zn", 0.0, -2.86, -2.89], ["Zn", -2.91, -2.87, 0.02], ["Zn", -2.9, 0.05, -2.89]], "+1": [["S", 1.37, -1.49, 1.37], ["S", 1.37, 1.38, -1.48], ["S", -1.49, 1.38, 1.37], ["Se", -1.47, -1.46, -1.47], ["Zn", 2.69, 2.69, 0.02], ["Zn", 2.69, 0.0, 2.69], ["Zn", 0.01, 2.69, 2.69], ["Zn", 2.68, -0.05, -2.87], ["Zn", -2.88, -0.05, 2.68], ["Zn", -0.07, 2.69, -2.87], ["Zn", -0.04, -2.88, 2.69], ["Zn", -2.88, 2.69, -0.06], ["Zn", 2.69, -2.88, -0.04], ["Zn", -0.01, -2.86, -2.85], ["Zn", -2.86, -2.85, 0.0], ["Zn", -2.86, 0.01, -2.86]], "0": [["S", -1.51, 1.33, 1.36], ["S", 1.52, 1.11, -1.65], ["S", 1.51, -1.66, 1.12], ["Se", -1.22, -1.62, -1.61], ["Zn", 0.16, 2.5, 2.54], ["Zn", 2.82, 2.43, -0.21], ["Zn", -2.75, 2.52, -0.24], ["Zn", 2.81, -0.24, 2.45], ["Zn", -2.74, -0.27, 2.54], ["Zn", 0.16, 2.43, -3.01], ["Zn", 0.17, -3.03, 2.45], ["Zn", -2.65, -0.24, -3.0], ["Zn", -2.64, -3.01, -0.22], ["Zn", 2.83, -0.22, -3.03], ["Zn", 2.82, -3.05, -0.2], ["S", 1.48, 3.82, 1.13]]}}}, "notes": {"on all the methods": ["Charges from +3 to −3 were calculated, in a supercell of 48 atoms whose images lie 9.5 Å apart. There, at one mean-value k-point, away from Γ, VASP relaxed 76 defect structures with PBEsol, and then, with r²SCAN, the best at each charge that the defect held. A relaxation stops, often at its first step in the second functional, once it is predicted to gain under 4 meV more in the first or 8 meV in the second (16 after its first step), and that gain is counted. One that runs out of steps may have up to 50 meV left. The size correction (after Kumagai and Oba) uses a static permittivity of 8.8. Of the structures in PBEsol, 32 began from random distortions, at charges of +3, +2, +1, 0, −1 and −2. Where PBEsol left other forms near the best there, the lowest few were relaxed in r²SCAN too. Last, eight in PBEsol began from the best structure of a nearby charge. That stage found no clearly lower state that is counted.", "Only the nearest neighbours are listed, so longer bonds may be left out.", "Every value leaves out spin–orbit coupling, which in r²SCAN narrows the host's gap by 0.05 eV (2%).", "The host was relaxed with its symmetry kept. On a coarser k-mesh that both codes took, VASP's gap with the supercell's PAW files differs from our DFT code's in HSE06 by −0.020 eV (−0.7%), and in DD-RSH-CAM by −0.018 eV (−0.5%).", "DD-RSH-CAM's share of exact exchange comes from the electronic permittivity in r²SCAN, and wasn't made self-consistent. Fitted to the screening in the random-phase approximation on r²SCAN's bands, its inverse range is 1.28 Å⁻¹.", "The search can still miss a lower structure. In 91 settled defects of a random sample, twelve further random starting structures at each charge that they held lowered the least energy at some Fermi level by over 0.1 eV in 11, in r²SCAN's first supercell. The median of those falls was 0.4 eV (17% of the gap), and the largest 1.9 eV. Counting unstable charges too, 27 of 424 states fell by over 0.1 eV. This record's values include no such further random structures.", "To scale any error here, 0.1 eV is 3.3% of this crystal's gap in HSE06. The tests and other runs of ours that the methods' notes cite mostly used earlier builds of the programs."], "on r²SCAN": ["Aligned by the mean electrostatic potential, HSE06's valence-band top lies 0.42 eV below r²SCAN's, and its conduction-band bottom 0.22 eV above r²SCAN's, whose gap is 2.40 eV with the supercell's settings. Unless it is said below, a deep level stays put while those edges move, so its depth changes by that edge's shift.", "With r²SCAN, VASP also relaxed the states that are stable or nearly so in a larger supercell, of 96 atoms whose images lie 13.4 Å apart, and corrected them likewise. That changed their energies by −0.15 eV at +3, −0.06 eV at +2, −0.03 eV at +1, −0.01 eV at 0, −0.02 eV at −1 and +0.13 eV at −2. The results include those changes, while the structures and the relaxation that follows a capture are the first cell's. Any other charge takes the change of the nearest one that was repeated. Counting from the valence-band top, the first cell alone gave (+3/+2) at 0.22 eV; (+2/+1) at 0.73 eV; (+1/0) at 2.50 eV.", "No negative state was found to be stable in the gap (though −1 misses by under 0.01 eV).", "At a charge of +3, it has 3 S at 2.32 Å and 1 Se at 2.41 Å, where Zn had 3 S at 2.34 Å and 1 Se at 2.42 Å. At a charge of +2, with one unpaired electron and 86% of the atoms' spin on one Nb, it has 3 S at 2.38 Å and 1 Se at 2.49 Å, where Zn had 3 S at 2.34 Å and 1 Se at 2.42 Å. At a charge of +1, with two unpaired electrons and 89% of the atoms' spin on one Nb, it has 3 S at 2.45 Å and 1 Se at 2.54 Å, where Zn had 3 S at 2.34 Å and 1 Se at 2.42 Å. At a charge of 0, with three unpaired electrons and 87% of the atoms' spin on one Nb, it has 3 S at 2.43 to 2.51 Å and 1 Se at 2.59 Å, where Zn had 3 S at 2.34 Å and 1 Se at 2.42 Å, and lies 0.3 Å off the site.", "These energies put the crystal 8 meV per atom above its competing phases of other formulas, which is within the functional's error, so it is taken as level with them, which narrows the chemical potentials' range or fixes them.", "Of that relaxation, 0.10 eV is the correction for the cell's size, mostly for the ions' polarisation beyond it. The motion and its forces are only those within the cell. By the forces that set off that motion, the phonons' mean energy is 31 meV, and so the Huang–Rhys factor is 9.5. That makes the band 0.23 eV wide at half its height in the cold, and 0.31 eV at 300 K. The two states' parabolas cross 3.3 eV up, which is the classical barrier to capture without light. Any error in HSE06's gap passes into these energies. Stiff modes rule the phonons' mean energy, so the Huang–Rhys factor is a lower bound. This isn't the light of a transition within Nb's own d or f shells, which wasn't calculated. In our tests of an earlier version of this method in GaN, emission peaks were 0.15 to 0.9 eV too low, or 4 to 26% of its gap.", "Where Nb has a partly filled d or f shell, its levels are less sure, since r²SCAN misplaces such a shell.", "With the Fermi level at the valence-band top, the formation energy is 13.53 eV at a charge of −3. By these runs that charge is never stable, and in a larger cell the defect may not keep it.", "With the Fermi level less than 0.24 eV above the valence-band top its energy is below zero, so it would form until it had pushed the Fermi level back.", "The size correction reaches 2.4 eV in the first supercell, so the energy at a charge of +3 is less sure. The level (+3/+2) lies inside r²SCAN's own valence band, and would leave the gap if it moved with that edge to HSE06's. HSE06 often makes so wide a gap too narrow, by a few tenths of an eV or, in the widest, by over 2 eV, so levels may lie further from one edge or both than is given, and one just inside the true gap may be missed. The edges' error also passes into the formation energies of charged states, and of those with a shallow or localised carrier.", "The chemical potentials rest on energies at 0 K in r²SCAN, by our DFT code, of the elements, the host and any competing phases, each relaxed within its symmetry and searched for lower magnetic states in small cells. Those phases were picked from lists of known and predicted crystals by earlier calculations and learned potentials' estimates, so one may have been missed. Unmeasured cells that seem to be only the host with a little of the guest weren't counted.", "The potentials depend on a compound of which our lists have no measured structure. If it isn't really so stable, the defect would usually cost less."], "on HSE06": ["Our DFT code then relaxed the perfect cell and eight of the defect's structures in HSE06, on the same lattice. The perfect cell's atoms hardly moved. The valence-band top and the gap of 3.03 eV are HSE06's by our DFT code for the crystal's own cell, whose atoms were relaxed likewise, but on a k-mesh and with its symmetry kept. That hardly changed the gap.", "At each structure's end our DFT code searched for a lower electronic state, with the net spin free. The atoms were held in that search, so it can miss a state that is lower only once they have moved. For the states that count it found none more than 0.03 eV lower.", "With r²SCAN, VASP also relaxed the states that are stable or nearly so in a larger supercell, of 96 atoms whose images lie 13.4 Å apart, and corrected them likewise. That changed their energies by −0.15 eV at +3, −0.06 eV at +2, −0.03 eV at +1, −0.01 eV at 0, −0.02 eV at −1 and +0.13 eV at −2. HSE06 wasn't run in that cell, and its energies at those charges are given the same changes. Any other charge takes the change of the nearest one that was repeated.", "As the Fermi level rises through the gap, the defect's charge goes from +3 to +2, then +1, then 0. (+3/+2) lies 0.16 eV above the valence-band top and 2.87 eV below the conduction-band bottom. (+2/+1) lies 0.68 eV above the valence-band top and 2.36 eV below the conduction-band bottom. (+1/0) lies 2.51 eV above the valence-band top and 0.52 eV below the conduction-band bottom. No negative state was found to be stable in the gap (though the crossing (0/−1) lies only 0.11 eV inside the conduction band).", "Counting from the valence-band top, the study from r²SCAN's energies, in the same gap, has (+3/+2) at 0.31 eV; (+2/+1) at 0.76 eV; (+1/0) at 2.53 eV.", "At a charge of +3, it has 3 S at 2.30 Å and 1 Se at 2.41 Å, where Zn had 3 S at 2.34 Å and 1 Se at 2.42 Å. At a charge of +2, with one unpaired electron and 79% of the atoms' spin on one Nb, it has 3 S at 2.35 Å and 1 Se at 2.47 Å, where Zn had 3 S at 2.34 Å and 1 Se at 2.42 Å. At a charge of +1, with two unpaired electrons and 79% of the atoms' spin on one Nb, it has 3 S at 2.42 Å and 1 Se at 2.53 Å, where Zn had 3 S at 2.34 Å and 1 Se at 2.42 Å. At a charge of 0, with three unpaired electrons and 73% of the atoms' spin on one Nb, it has 3 S at 2.41 to 2.49 Å and 1 Se at 2.58 Å, where Zn had 3 S at 2.34 Å and 1 Se at 2.42 Å, and lies 0.3 Å off the site.", "The defect's own relaxation in HSE06 gained 0.02 eV at +3, 0.02 eV at +2, 0.02 eV at +1, 0.00 eV at 0, 0.03 eV at −1, 0.01 eV at −2 and 0.02 eV at −3.", "At a charge of +2 the defect can capture an electron from the conduction-band bottom, which frees 2.36 eV. The atoms then move, by 1.8 amu^½ Å in mass-weighted distance, and give 0.35 eV to phonons, so the emission peaks at 2.01 eV. Of that relaxation, 0.10 eV is the correction for the cell's size, mostly for the ions' polarisation beyond it. The motion and its forces are only those within the cell. By the forces that set off that motion, the phonons' mean energy is 35 meV, and so the Huang–Rhys factor is 10. That makes the band 0.26 eV wide at half its height in the cold, and 0.34 eV at 300 K. The two states' parabolas cross 2.9 eV up, which is the classical barrier to capture without light. Any error in HSE06's gap passes into these energies. Stiff modes rule the phonons' mean energy, so the Huang–Rhys factor is a lower bound. This isn't the light of a transition within Nb's own d or f shells, which wasn't calculated. This hybrid's light, as it's calculated here, wasn't checked against measurement.", "Where Nb has a partly filled d or f shell, its levels are less sure, since its starting structures and spins come from semilocal functionals, and a hybrid too can misplace such a shell. That near the valence-band top, and at so high a charge, (+3/+2) may not lie in the gap at all, given the error of the correction for the cell's size.", "HSE06 often makes so wide a gap too narrow, by a few tenths of an eV or, in the widest, by over 2 eV, so levels may lie further from one edge or both than is given, and one just inside the true gap may be missed."], "on DD-RSH-CAM": ["Our DFT code then relaxed the perfect cell and eight of the defect's structures in DD-RSH-CAM, on the same lattice. The perfect cell's atoms hardly moved. The valence-band top and the gap of 3.71 eV are DD-RSH-CAM's by our DFT code for the crystal's own cell, whose atoms were relaxed likewise, but on a k-mesh and with its symmetry kept. That widened the gap by 0.01 eV. DD-RSH-CAM's share of exact exchange falls from 100% at short range to 18% at long range, which is the inverse of the crystal's electronic permittivity, and is half way between at 0.4 Å.", "At each structure's end our DFT code searched for a lower electronic state, with the net spin free. The atoms were held in that search, so it can miss a state that is lower only once they have moved. For the states that count it found none more than 0.03 eV lower.", "With r²SCAN, VASP also relaxed the states that are stable or nearly so in a larger supercell, of 96 atoms whose images lie 13.4 Å apart, and corrected them likewise. That changed their energies by −0.15 eV at +3, −0.06 eV at +2, −0.03 eV at +1, −0.01 eV at 0, −0.02 eV at −1 and +0.13 eV at −2. DD-RSH-CAM wasn't run in that cell, and its energies at those charges are given the same changes. Any other charge takes the change of the nearest one that was repeated.", "As the Fermi level rises through the gap, the defect's charge goes from +3 to +2, then +1, then 0, then −1. (+3/+2) lies 0.41 eV above the valence-band top and 3.30 eV below the conduction-band bottom. (+2/+1) lies 0.93 eV above the valence-band top and 2.77 eV below the conduction-band bottom. (+1/0) lies 2.91 eV above the valence-band top and 0.80 eV below the conduction-band bottom. (0/−1) lies 3.61 eV above the valence-band top and 0.09 eV below the conduction-band bottom.", "Counting from the valence-band top, the study from r²SCAN's energies, in HSE06's gap of 3.0 eV, has (+3/+2) at 0.31 eV; (+2/+1) at 0.76 eV; (+1/0) at 2.53 eV.", "At a charge of +3, it has 3 S at 2.29 Å and 1 Se at 2.36 Å, where Zn had 3 S at 2.34 Å and 1 Se at 2.42 Å. At a charge of +2, with one unpaired electron and 80% of the atoms' spin on one Nb, it has 3 S at 2.34 Å and 1 Se at 2.45 Å, where Zn had 3 S at 2.34 Å and 1 Se at 2.42 Å. At a charge of +1, with two unpaired electrons and 80% of the atoms' spin on one Nb, it has 3 S at 2.42 Å and 1 Se at 2.52 Å, where Zn had 3 S at 2.34 Å and 1 Se at 2.42 Å. At a charge of 0, with three unpaired electrons and 74% of the atoms' spin on one Nb, it has 3 S at 2.40 to 2.47 Å and 1 Se at 2.56 Å, where Zn had 3 S at 2.34 Å and 1 Se at 2.42 Å, and lies 0.4 Å off the site. At a charge of −1, with four unpaired electrons and 65% of the atoms' spin on one Nb, it has 3 S at 2.46 to 2.50 Å and 1 Se at 2.72 Å, where Zn had 3 S at 2.34 Å and 1 Se at 2.42 Å, and lies 0.5 Å off the site.", "The defect's own relaxation in DD-RSH-CAM gained 0.04 eV at +3, 0.04 eV at +2, 0.04 eV at +1, 0.01 eV at 0, 0.02 eV at −1, 0.05 eV at −2 and 0.06 eV at −3.", "At a charge of +2 the defect can capture an electron from the conduction-band bottom, which frees 2.77 eV. The atoms then move, by 1.8 amu^½ Å in mass-weighted distance, and give 0.38 eV to phonons, so the emission peaks at 2.39 eV. Of that relaxation, 0.11 eV is the correction for the cell's size, mostly for the ions' polarisation beyond it. The motion and its forces are only those within the cell. By the forces that set off that motion, the phonons' mean energy is 37 meV, and so the Huang–Rhys factor is 10. That makes the band 0.28 eV wide at half its height in the cold, and 0.36 eV at 300 K. The two states' parabolas cross 3.7 eV up, which is the classical barrier to capture without light. Any error in DD-RSH-CAM's gap passes into these energies. Stiff modes rule the phonons' mean energy, so the Huang–Rhys factor is a lower bound. This isn't the light of a transition within Nb's own d or f shells, which wasn't calculated. This hybrid's light, as it's calculated here, wasn't checked against measurement.", "Where Nb has a partly filled d or f shell, its levels are less sure, since its starting structures and spins come from semilocal functionals, and a hybrid too can misplace such a shell.", "The level (0/−1) lies so near the conduction-band bottom that the charge −1 may not be stable."]}, "run_times": ["HSE06 single point, with a search for lower states, in our DFT code, 2 runs (48 atoms): 111 to 114 s each on 8 vCPUs (AMD EPYC).", "HSE06 relaxation, with a search for lower states, in our DFT code, 9 runs (48 atoms): 55 to 772 s each on 8 vCPUs (AMD EPYC, Intel Xeon).", "HSE06 band edges of the host in our DFT code (8 atoms): 5 s on 16 vCPUs (AMD EPYC).", "HSE06 relaxation of the host's own cell in our DFT code (8 atoms): 12 s on 8 vCPUs (AMD EPYC).", "HSE06 band edges of the host in our DFT code (8 atoms): 9 s on 8 vCPUs (AMD EPYC).", "DD-RSH-CAM single point, with a search for lower states, in our DFT code, 2 runs (48 atoms): 128 to 161 s each on 8 vCPUs (AMD EPYC).", "DD-RSH-CAM relaxation, with a search for lower states, in our DFT code, 9 runs (48 atoms): 63 to 1,209 s each on 8 vCPUs (AMD EPYC, Intel Xeon).", "DD-RSH-CAM band edges of the host in our DFT code (8 atoms): 8 s on 16 vCPUs (AMD EPYC).", "DD-RSH-CAM relaxation of the host's own cell in our DFT code (8 atoms): 11 s on 8 vCPUs (AMD EPYC).", "DD-RSH-CAM band edges of the host in our DFT code (8 atoms): 12 s on 8 vCPUs (AMD EPYC).", "HSE06 single point of a reference in our DFT code, 2 runs (1 to 2 atoms): 15 to 20 s each on 8 vCPUs (AMD EPYC).", "r²SCAN single point, with a search for lower states, in our DFT code, 5 runs (48 atoms): 29 to 72 s each on 8 vCPUs (AMD EPYC).", "r²SCAN single point of a reference in our DFT code, 2 runs (1 to 2 atoms): 4 to 13 s each on 8 vCPUs (AMD EPYC, Intel Xeon).", "G₀W₀ of the host in our DFT code (8 atoms): 8 s on 16 vCPUs (AMD EPYC).", "G₀W₀ of a doped supercell in our DFT code (48 atoms): 37 s on 16 vCPUs (AMD EPYC)."]}